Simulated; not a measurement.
{"formula": "InAl3P4", "space_group": "P-43m", "property": "a dopant's or impurity's charge states, levels and formation energy", "of": {"defect": "Cl on P's site"}, "series": ["Guests on P's site in InAl3P4 (P-43m)", "Cl on P's site in different crystals"], "results": {"r²SCAN": {"method": {"name": "r²SCAN supercell at one k-point, searched from several starting structures in PBEsol, corrected for its size, and set against HSE06's band edges, with the energies of the states that are stable or nearly so from a larger supercell of 96 atoms", "program": "VASP 6.6.1 for the supercells and the alignment of the band edges, and our DFT code for the host's permittivities, gap in HSE06 and competing phases, with our own scripts for the search, the relaxations and the size correction", "known_error": "As it's run here, against 16 measured levels of s and p elements on a site (12 in Si or Ge), this method was 0.09 eV off on average, or 7% of the gap (34% at worst), where guessing mid-gap is 31% off. That passed our mark. It gave no value for 2 more. The tests of the method as it's run here weren't blind: the calculation, and our rules for which values count, were refined after results on those cases had been seen, though nothing was fitted to them. Formation energies were checked only for 8 interstitial 3d metals in Si, and were 0.43 eV (16%) from measured ones on average, and mostly too low.", "formation_energies": "They are VASP's, all lowered by 0.04 eV, which is our DFT code's difference from it on single points at a charge of +2, each with its own elements. That is because VASP's PAW files here are lighter."}, "values": {"host_band_gap_in_HSE06_eV": 2.4, "stable_charges": [2, 0], "further_charges_may_be_stable": true, "transition_levels": [{"charges": "+2/0", "above_valence_band_eV": 1.68, "below_conduction_band_eV": 0.73}], "formation_energy_with_fermi_level_at_valence_band_top_eV": {"+2": -0.3, "0": 3.05}, "formation_energy_with_fermi_level_in_mid_gap_eV": 2.1, "growth_for_these_energies": {"favours_the_defect": "most", "chemical_potentials_from_elements_at_0_K_eV": {"Cl": -2.17, "P": -0.76}, "in_equilibrium_with": ["the phases into which the crystal would decompose, in its place", "elemental In", "solid InP from the Materials Project", "solid AlP from the Materials Project", "solid InAlCl₄ from the Materials Project"]}}, "bader_charges": {"method": "Bader's partition of r²SCAN's density in our DFT code, on VASP's structures and spins, in units of e. They are usually much smaller than formal charges.", "by_the_cell's_charge": {"+2": {"guest": -0.88, "atom_that_it_replaces": -1.89, "nearest_neighbours": [{"element": "In", "count": 1, "mean_charge": 0.99, "in_the_perfect_crystal": 0.95}, {"element": "Al", "count": 3, "mean_charge": 2.2, "in_the_perfect_crystal": 2.2}]}, "0": {"guest": -0.94, "atom_that_it_replaces": -1.89, "nearest_neighbours": [{"element": "In", "count": 1, "mean_charge": 0.59, "in_the_perfect_crystal": 0.95}, {"element": "Al", "count": 2, "mean_charge": 2.23, "in_the_perfect_crystal": 2.2}]}}}, "second_code": {"method": "Our DFT code repeated the stable states in r²SCAN as single points on VASP's structures and spins, with its own PAW files and its own energies of the elements. It then searched each for a lower electronic state, with the spin free and the atoms held. The structures, the band edges, any change in a larger supercell and any hydrogen-like estimate are taken from the first calculation, so those aren't checked.", "levels_above_valence_band": {"(+2/0)": {"VASP_eV": 1.68, "dft_eV": 1.68, "difference_as_percent_of_the_gap": 0.2}}, "formation_energy_from_the_elements_in_mid_gap": {"VASP_eV": 0.73, "dft_eV": 0.69, "difference_as_percent": -5.9}, "search_by_charge": {"+2": "It found no state more than 0.05 eV lower.", "0": "It found no state more than 0.05 eV lower."}}, "g0w0": {"method": "Our DFT code ran G₀W₀ from r²SCAN, without spin–orbit coupling, on the host's own cell, with a k-mesh of 3×3×3, and on the defect's closed shells, with the supercell's 48 sites and one k-point. A closed shell's quasiparticle gives the level with the atoms held, and our own code corrects that for the cell's size, taking its charge as a point. VASP's energy of the relaxation that follows is added where an electron leaves, and subtracted where one arrives. A level that takes several electrons at once is the mean of its steps. These levels weren't converged in the cell's size or checked against measurements, and a d or f level can depend strongly on the functional from which G₀W₀ starts.", "host's_gap_eV": 2.68, "levels": {"(+2/0)": {"r²SCAN's_level_as_percent_of_HSE06's_gap": 70, "G₀W₀'s_level_above_its_valence_band_eV": 1.74, "as_percent_of_its_gap": 65, "steps": [{"from_charge": 2, "to_charge": 1, "G₀W₀'s_level_with_the_atoms_held_eV": 2.13, "r²SCAN's_relaxation_energy_eV": 0.21, "doubt": "Relaxed from its copy nearest the initial structure, the final state lies 0.08 eV higher in this supercell, so the relaxation energy is unsure by at least that difference.", "change_in_a_larger_supercell_eV": 0.03}, {"from_charge": 0, "to_charge": 1, "G₀W₀'s_level_with_the_atoms_held_eV": 0.49, "r²SCAN's_relaxation_energy_eV": 0.98, "change_in_a_larger_supercell_eV": 0.06}]}}}}, "HSE06": {"method": {"name": "HSE06 supercell at one k-point, with the atoms relaxed from where r²SCAN left them after a search in PBEsol, and corrected for its size, with r²SCAN's changes of energy in a larger supercell of 96 atoms", "program": "Our DFT code, after the semilocal runs in VASP 6.6.1, with our own scripts for the search, the relaxations and the size correction", "known_error": "As it's run here, against 18 measured levels of s and p elements on a site (13 in Si or Ge), this method was 0.08 eV off on average, or 9% of the gap (36% at worst), and mostly too high, where guessing mid-gap is 32% off. That passed our mark. The tests of the method as it's run here weren't blind: the calculation, and our rules for which values count, were refined after results on those cases had been seen, though nothing was fitted to them."}, "values": {"host_band_gap_eV": 2.4, "stable_charges": [2, 0], "further_charges_may_be_stable": true, "transition_levels": [{"charges": "+2/0", "above_valence_band_eV": 1.67, "below_conduction_band_eV": 0.74}]}}, "DD-RSH-CAM": {"method": {"name": "DD-RSH-CAM supercell at one k-point, with the atoms relaxed from where r²SCAN left them after a search in PBEsol, and corrected for its size, with r²SCAN's changes of energy in a larger supercell of 96 atoms", "program": "Our DFT code, after the semilocal runs in VASP 6.6.1, with our own scripts for the search, the relaxations and the size correction", "known_error": "As it's run here, against 16 measured levels of s and p elements on a site (13 in Si or Ge), this method was 0.10 eV off on average, or 10% of the gap (42% at worst), and mostly too high, where guessing mid-gap is 31% off. That passed our mark. It gave no value for 2 more. The tests of the method as it's run here weren't blind: the calculation, and our rules for which values count, were refined after results on those cases had been seen, though nothing was fitted to them."}, "values": {"host_band_gap_eV": 2.55, "stable_charges": [2, 0], "further_charges_may_be_stable": true, "transition_levels": [{"charges": "+2/0", "above_valence_band_eV": 1.74, "below_conduction_band_eV": 0.81}]}}}, "agreement": "The functionals r²SCAN, HSE06 and DD-RSH-CAM agree that this defect can turn positive (a donor level), and that it is stable at a charge of +2 and 0. A level counts here however deep it is, and needn't dope the crystal. Further charges may be stable in each. The one level that can be compared is (+2/0): r²SCAN, HSE06 and DD-RSH-CAM put it 70%, 70% and 68% of the way up their gaps, and differ by 2% of the gap. These results aren't independent: the hybrids start from r²SCAN's structures and spins, or from each other's, and try no other charge, and r²SCAN takes HSE06's band edges.", "formation_energy_from_the_elements_in_mid_gap": {"about": "The guest comes from its element at 0 K, and any atom that it replaces returns to its own, so no compound limits their chemical potentials. The Fermi level is in the middle of HSE06's gap, and each method has its own lowest charge there. The elements have r²SCAN's structures and magnetic orders in each method, but for weak moments and moves worth under 0.05 eV, and any change that r²SCAN found in a larger supercell is added in each. Unless it's noted otherwise, the r²SCAN and rev-vdW-DF2 values are VASP's, shifted by our DFT code's difference from it on single points in r²SCAN. The HSE06 value comes from the same code and supercells as its levels, with no dispersion forces. The rev-vdW-DF2 value comes from single points in VASP on r²SCAN's structures and spins, at each charge within 0.5 eV of the lowest in r²SCAN. HSE06's and rev-vdW-DF2's formation energies haven't been checked against measurements.", "r²SCAN": {"program": "VASP, shifted towards our DFT code", "charge": 2, "energy_eV": 0.69}, "HSE06": {"program": "our DFT code", "charge": 2, "energy_eV": 0.87, "by_charge_with_fermi_level_at_valence_band_top_eV": {"+2": -1.54, "0": 1.79}}, "rev-vdW-DF2": {"program": "VASP, shifted towards our DFT code", "charge": 2, "energy_eV": 0.6}, "agreement": {"on_the_sign": "they agree", "spread_eV": 0.27, "spread_as_percent_of_the_mean_size": 37}}, "explaining_quantities": {"about": "These are for the first supercell, and the charges that came out stable, except those whose energy is only an estimate. Each functional relaxes from the last one's structure, and stops once it's predicted to gain under 8 meV more (16 in r²SCAN, after its first step), so distances may be a few hundredths of an Å off its own minimum, or still the last one's. One k-point can split bonds that should be equal, by as much as 6% for a soft centre in a narrow gap, and so a splitting of that size doesn't show a real distortion. A guest's move off its site may be false too. Orbitals are Kohn–Sham ones at the supercell's one k-point, which misses the band edges, and count from that functional's own valence-band top with no correction for the cell's charge, so they aren't transition levels. The nearest atoms needn't all be bonded.", "host_band_edges_on_r²SCAN's_structure_with_the_mean_potentials_aligned": {"r²SCAN": {"valence_band_top_eV": 0.0, "conduction_band_bottom_eV": 2.06}, "HSE06": {"valence_band_top_eV": -0.28, "conduction_band_bottom_eV": 2.12}}, "host_static_permittivity_in_r²SCAN_principal_values": [10.2, 10.2, 10.2], "r²SCAN": {"moments_and_shares": "within VASP's atomic spheres", "nearest_atoms_of_the_replaced_atom_Å": {"Al": [2.38, 2.38, 2.38], "In": [2.52]}, "by_charge": {"+2": {"no_atom_moved_in_this_functional": true, "nearest_atoms_Å": {"Al": [2.6, 2.6, 2.67], "In": [2.86]}, "guest_off_its_site_Å": 0.03, "largest_move_of_a_host_atom_Å": 0.32, "the_cell's_moment_μB": 0, "highest_filled_orbital": {"eV": -0.56, "percent_on_the_guest": 0}, "lowest_empty_orbital": {"eV": 2.07, "percent_on_the_guest": 8}}, "0": {"nearest_atoms_Å": {"Al": [2.31, 2.33, 3.27], "In": [2.9]}, "guest_off_its_site_Å": 1.04, "largest_move_of_a_host_atom_Å": 0.74, "the_cell's_moment_μB": 0, "highest_filled_orbital": {"eV": 0.45, "percent_on_the_guest": 10}, "lowest_empty_orbital": {"eV": 2.44, "percent_on_the_guest": 2}}}}, "HSE06": {"moments_and_shares": "Hirshfeld's and Voronoi's, in our DFT code", "nearest_atoms_of_the_replaced_atom_Å": {"Al": [2.38, 2.38, 2.38], "In": [2.52]}, "by_charge": {"+2": {"nearest_atoms_Å": {"Al": [2.62, 2.62, 2.67], "In": [2.88]}, "guest_off_its_site_Å": 0.05, "largest_move_of_a_host_atom_Å": 0.33, "the_cell's_moment_μB": 0, "highest_filled_orbital": {"eV": -0.6, "percent_on_the_guest": 0}, "lowest_empty_orbital": {"eV": 2.45, "percent_on_the_guest": 6}}, "0": {"nearest_atoms_Å": {"Al": [2.31, 2.33, 3.26], "In": [2.92]}, "guest_off_its_site_Å": 1.04, "largest_move_of_a_host_atom_Å": 0.75, "the_cell's_moment_μB": 0, "highest_filled_orbital": {"eV": 0.43, "percent_on_the_guest": 7}, "lowest_empty_orbital": {"eV": 2.81, "percent_on_the_guest": 1}}}}, "DD-RSH-CAM": {"moments_and_shares": "Hirshfeld's and Voronoi's, in our DFT code", "nearest_atoms_of_the_replaced_atom_Å": {"Al": [2.38, 2.38, 2.38], "In": [2.52]}, "by_charge": {"+2": {"nearest_atoms_Å": {"Al": [2.61, 2.61, 2.67], "In": [2.87]}, "guest_off_its_site_Å": 0.04, "largest_move_of_a_host_atom_Å": 0.31, "the_cell's_moment_μB": 0, "highest_filled_orbital": {"eV": -0.6, "percent_on_the_guest": 0}, "lowest_empty_orbital": {"eV": 2.61, "percent_on_the_guest": 6}}, "0": {"nearest_atoms_Å": {"Al": [2.31, 2.32, 3.27], "In": [2.91]}, "guest_off_its_site_Å": 1.04, "largest_move_of_a_host_atom_Å": 0.74, "the_cell's_moment_μB": 0, "highest_filled_orbital": {"eV": 0.46, "percent_on_the_guest": 7}, "lowest_empty_orbital": {"eV": 2.98, "percent_on_the_guest": 1}}}}}, "structure": {"host": {"relaxed_in": "r²SCAN", "relaxed_by": "our DFT code", "cell": {"a": 5.579}, "sites": [["In", "1a", 0, 0, 0], ["Al", "3c", 0, 0.5, 0.5], ["P", "4e", 0.261, 0.261, 0.261]], "starting_structure": "an ordered model of a disordered alloy, made by putting other elements into a structure from the Materials Project or the Crystallography Open Database and relaxing it with the learned potential PET-OMat"}, "defect_in_r²SCAN": {"supercell_vectors_Å": [[-5.579, -5.579, 5.579], [-5.579, 5.579, 5.579], [-5.579, 0.0, -11.159]], "the_16_nearest_atoms_from_the_guest_by_charge_Å": {"+2": [["Al", 1.47, 1.44, -1.59], ["Al", -1.6, 1.44, 1.47], ["Al", 1.49, -1.63, 1.49], ["In", -1.64, -1.67, -1.64], ["P", 0.03, 2.62, 2.66], ["P", 2.67, 2.62, 0.03], ["P", 2.67, 0.0, 2.66], ["P", -0.03, 2.65, -2.91], ["P", -2.92, 2.65, -0.03], ["P", 2.69, -0.06, -2.92], ["P", -2.92, -0.06, 2.69], ["P", -0.02, -2.95, 2.69], ["P", 2.7, -2.95, -0.03], ["P", -2.93, 0.02, -2.92], ["P", 0.05, -2.95, -2.92], ["P", -2.93, -2.95, 0.05]], "0": [["Al", 1.64, 0.7, -1.48], ["Al", -1.48, 0.69, 1.66], ["In", -0.79, -2.68, -0.79], ["Al", 1.27, -2.74, 1.27], ["P", -2.85, 1.83, 0.16], ["P", 0.15, 1.81, -2.87], ["P", 2.89, 1.79, 0.17], ["P", 0.17, 1.77, 2.91], ["In", -1.3, 3.18, -1.31], ["P", -2.53, -1.11, -2.51], ["Al", 1.5, 3.19, 1.52], ["P", 2.65, -1.08, 2.65], ["P", 2.72, -1.02, -2.68], ["P", -2.64, -1.02, 2.78], ["Al", -4.02, 0.32, -1.29], ["Al", -1.33, 0.3, -4.02]]}}}, "notes": {"on all the methods": ["Charges from +2 to 0 were calculated, in a supercell of 48 atoms whose images lie 9.7 Å apart. There, at one mean-value k-point, away from Γ, VASP relaxed 37 defect structures with PBEsol, and then, with r²SCAN, the best at each charge that the defect held. A relaxation stops, often at its first step in the second functional, once it is predicted to gain under 4 meV more in the first or 8 meV in the second (16 after its first step), and that gain is counted. One that runs out of steps may have up to 50 meV left. The size correction (after Kumagai and Oba) uses a static permittivity of 10.2. Of the structures in PBEsol, 20 began from random distortions, at charges of +2, +1 and 0. Where PBEsol left other forms near the best there, the lowest few were relaxed in r²SCAN too. Last, two in PBEsol began from the best structure of a nearby charge. That stage, with its finds carried to nearby charges, lowered the first supercell's own state by 0.15 eV at +1. Since the first supercell's size can decide between close structures, one more of them, at a charge of 0, was relaxed in r²SCAN in a larger one too. No clearly lower state came of that.", "No run was made at a negative charge, since the search stops where PBEsol shows no level of the defect's own for more electrons, so such a state isn't ruled out.", "Only the nearest neighbours are listed, so longer bonds may be left out.", "Every value leaves out spin–orbit coupling, which in r²SCAN narrows the host's gap by 0.04 eV (2%).", "The host was relaxed with its symmetry kept. On a coarser k-mesh that both codes took, VASP's gap with the supercell's PAW files differs from our DFT code's in HSE06 by +0.001 eV (+0.1%), and in DD-RSH-CAM by +0.004 eV (+0.1%).", "DD-RSH-CAM's share of exact exchange comes from the electronic permittivity in r²SCAN, and wasn't made self-consistent. Fitted to the screening in the random-phase approximation on r²SCAN's bands, its inverse range is 1.23 Å⁻¹.", "The search can still miss a lower structure. In 91 settled defects of a random sample, twelve further random starting structures at each charge that they held lowered the least energy at some Fermi level by over 0.1 eV in 11, in r²SCAN's first supercell. The median of those falls was 0.4 eV (17% of the gap), and the largest 1.9 eV. Counting unstable charges too, 27 of 424 states fell by over 0.1 eV. This record's values include no such further random structures.", "At a charge of +1, the stage with random starts replaced the search's earlier state, for a gain of under 0.5 eV. That earlier state didn't go on to any larger supercell or hybrid, where it could be the lower. ", "To scale any error here, 0.1 eV is 4.2% of this crystal's gap in HSE06. The tests and other runs of ours that the methods' notes cite mostly used earlier builds of the programs."], "on r²SCAN": ["Aligned by the mean electrostatic potential, HSE06's valence-band top lies 0.28 eV below r²SCAN's, and its conduction-band bottom 0.06 eV above r²SCAN's, whose gap is 2.06 eV with the supercell's settings. Unless it is said below, a deep level stays put while those edges move, so its depth changes by that edge's shift.", "With r²SCAN, VASP also relaxed the states that are stable or nearly so in a larger supercell, of 96 atoms whose images lie 13.7 Å apart, and corrected them likewise. That changed their energies by 0.00 eV at +2, +0.04 eV at +1, −0.02 eV at +1 with the electron trapped and +0.09 eV at 0. The results include those changes, while the structures and the relaxation that follows a capture are the first cell's. Any other charge takes the change of the nearest one that was repeated without a trapped carrier. Counting from the valence-band top, the first cell alone gave (+2/0) at 1.63 eV.", "The level (+2/0) takes more than one electron at once, but there the charge +1 lies 0.09 eV higher with its electron self-trapped (and its self-interaction taken out), so near that a negative U isn't shown.", "At a charge of +2, it has 3 Al at 2.60 to 2.67 Å and 1 In at 2.86 Å, where P had 3 Al at 2.38 Å and 1 In at 2.52 Å. At a charge of 0, it has 2 Al at 2.32 Å and 1 In at 2.90 Å, where P had 3 Al at 2.38 Å and 1 In at 2.52 Å (of which 1 Al is now 3.27 Å away), and lies 1.0 Å off the site, and one In atom has moved 0.7 Å off its site.", "These energies put the crystal 12 meV per atom above its competing phases of other formulas, which is within the functional's error, so it is taken as level with them, which narrows the chemical potentials' range or fixes them.", "The following capture's numbers are only for information, and aren't settled, since one of its two states is never stable. At a charge of +1 the defect can capture a hole from the valence-band top, which frees 1.76 eV. The atoms then move, by 3.6 amu^½ Å in mass-weighted distance, and give 0.45 eV to phonons, so the emission peaks at 1.32 eV. Of that relaxation, 0.06 eV is the correction for the cell's size, mostly for the ions' polarisation beyond it. The motion and its forces are only those within the cell. By the forces that set off that motion, the phonons' mean energy is 27 meV, and so the Huang–Rhys factor is 16. That makes the band 0.26 eV wide at half its height in the cold, and 0.37 eV at 300 K. The two states' parabolas cross 0.97 eV up, which is the classical barrier to capture without light. Any error in HSE06's gap passes into these energies. This capture is at the level (+2/+1), 1.76 eV above the valence-band top and 0.64 eV below the conduction-band bottom. That isn't among the levels above, since the state at a charge of +1 misses being stable by 0.09 eV where it comes nearest. In that state the electron traps itself. 47% of its orbital is on one In, with 11% on one Cl and 14% in all on two P nearby. The In's 3 bonds to P, of 2.48 Å, lengthen by 0.04 Å, and its bond to Cl, of 2.86 Å, lengthens by 0.15 Å. The In moves 0.19 Å relative to those neighbours.", "With the Fermi level at the valence-band top, the formation energy is 1.47 eV at a charge of +1. By these runs that charge is never stable.", "Cl₂ is taken as no richer than at 1000 K and 1 bar, and all else is at 0 K. With the Fermi level less than 0.15 eV above the valence-band top its energy is below zero, so it would form until it had pushed the Fermi level back.", "HSE06 often makes so wide a gap too narrow, by a few tenths of an eV or, in the widest, by over 2 eV, so levels may lie further from one edge or both than is given, and one just inside the true gap may be missed. The edges' error also passes into the formation energies of charged states, and of those with a shallow or localised carrier.", "The chemical potentials rest on energies at 0 K in r²SCAN, by our DFT code, of the elements, the host and any competing phases, each relaxed within its symmetry and searched for lower magnetic states in small cells. Those phases were picked from lists of known and predicted crystals by earlier calculations and learned potentials' estimates, so one may have been missed. Unmeasured cells that seem to be only the host with a little of the guest weren't counted."], "on HSE06": ["Our DFT code then relaxed the perfect cell and four of the defect's structures in HSE06, on the same lattice. The perfect cell's atoms moved by up to 0.01 Å, which gained 0.00 eV, and the defect's structures were given the same moves beforehand. The valence-band top and the gap of 2.40 eV are HSE06's by our DFT code for the crystal's own cell, whose atoms were relaxed likewise, but on a k-mesh and with its symmetry kept. That hardly changed the gap.", "At each structure's end our DFT code searched for a lower electronic state, with the net spin free. The atoms were held in that search, so it can miss a state that is lower only once they have moved. For the states that count it found none more than 0.03 eV lower.", "With r²SCAN, VASP also relaxed the states that are stable or nearly so in a larger supercell, of 96 atoms whose images lie 13.7 Å apart, and corrected them likewise. That changed their energies by 0.00 eV at +2, −0.02 eV at +1 and +0.09 eV at 0. HSE06 wasn't run in that cell, and its energies at those charges are given the same changes. Any other charge takes the change of the nearest one that was repeated without a trapped carrier. Where its own electron is spread and not trapped, that state takes the change of the one without it.", "As the Fermi level rises through the gap, the defect's charge goes from +2 to 0. (+2/0) lies 1.67 eV above the valence-band top and 0.74 eV below the conduction-band bottom. It takes more than one electron at once (negative U), and there the charge +1 lies 0.13 eV higher. No negative state was found to be stable in the gap.", "Counting from the valence-band top, the study from r²SCAN's energies, in the same gap, has (+2/0) at 1.68 eV.", "At a charge of +2, it has 3 Al at 2.62 to 2.67 Å and 1 In at 2.88 Å, where P had 3 Al at 2.38 Å and 1 In at 2.52 Å. At a charge of 0, it has 2 Al at 2.32 Å and 1 In at 2.92 Å, where P had 3 Al at 2.38 Å and 1 In at 2.52 Å (of which 1 Al is now 3.26 Å away), and lies 1.0 Å off the site, and one In atom has moved 0.7 Å off its site.", "The defect's own relaxation in HSE06 gained 0.01 eV at +2, 0.01 eV at +1 and 0.01 eV at 0.", "The following capture's numbers are only for information, and aren't settled, since one of its two states isn't counted as stable. At a charge of 0 the defect can capture a hole from the valence-band top, which frees 1.54 eV. The atoms then move, by 14.1 amu^½ Å in mass-weighted distance, and give 1.06 eV to phonons, so the emission peaks at 0.48 eV. Of that relaxation, 0.07 eV is the correction for the cell's size, mostly for the ions' polarisation beyond it. The motion and its forces are only those within the cell. By the forces that set off that motion, the phonons' mean energy is 22 meV, and so the Huang–Rhys factor is 49. That makes the band 0.36 eV wide at half its height in the cold, and 0.57 eV at 300 K. The two states' parabolas cross 0.05 eV up, which is the classical barrier to capture without light. Any error in HSE06's gap passes into these energies. This capture is at the level (+1/0), 1.54 eV above the valence-band top and 0.86 eV below the conduction-band bottom. That isn't among the levels above, since the state at a charge of +1 misses being stable by 0.13 eV where it comes nearest. In that state, with one unpaired electron, it has 2 Al at 2.46 Å and 1 In at 2.86 Å, where P had 3 Al at 2.38 Å and 1 In at 2.52 Å (of which 1 Al is now 3.52 Å away), and lies 0.3 Å off the site, and one Al atom has moved 0.9 Å away from the defect's site.", "HSE06 often makes so wide a gap too narrow, by a few tenths of an eV or, in the widest, by over 2 eV, so levels may lie further from one edge or both than is given, and one just inside the true gap may be missed."], "on DD-RSH-CAM": ["Our DFT code then relaxed the perfect cell and four of the defect's structures in DD-RSH-CAM, on the same lattice. The perfect cell's atoms hardly moved. The valence-band top and the gap of 2.55 eV are DD-RSH-CAM's by our DFT code for the crystal's own cell, whose atoms were relaxed likewise, but on a k-mesh and with its symmetry kept. That hardly changed the gap. DD-RSH-CAM's share of exact exchange falls from 100% at short range to 13% at long range, which is the inverse of the crystal's electronic permittivity, and is half way between at 0.4 Å.", "At each structure's end our DFT code searched for a lower electronic state, with the net spin free. The atoms were held in that search, so it can miss a state that is lower only once they have moved. For the states that count it found none more than 0.03 eV lower.", "With r²SCAN, VASP also relaxed the states that are stable or nearly so in a larger supercell, of 96 atoms whose images lie 13.7 Å apart, and corrected them likewise. That changed their energies by 0.00 eV at +2, −0.02 eV at +1 and +0.09 eV at 0. DD-RSH-CAM wasn't run in that cell, and its energies at those charges are given the same changes. Any other charge takes the change of the nearest one that was repeated without a trapped carrier. Where its own electron is spread and not trapped, that state takes the change of the one without it.", "As the Fermi level rises through the gap, the defect's charge goes from +2 to 0. (+2/0) lies 1.74 eV above the valence-band top and 0.81 eV below the conduction-band bottom. It takes more than one electron at once (negative U), and there the charge +1 lies 0.11 eV higher. No negative state was found to be stable in the gap.", "Counting from the valence-band top, the study from r²SCAN's energies, in HSE06's gap of 2.4 eV, has (+2/0) at 1.68 eV. That puts (+2/0) 0.73 eV below HSE06's conduction-band bottom.", "At a charge of +2, it has 3 Al at 2.61 to 2.67 Å and 1 In at 2.87 Å, where P had 3 Al at 2.38 Å and 1 In at 2.52 Å. At a charge of 0, it has 2 Al at 2.32 Å and 1 In at 2.91 Å, where P had 3 Al at 2.38 Å and 1 In at 2.52 Å (of which 1 Al is now 3.27 Å away), and lies 1.0 Å off the site, and one In atom has moved 0.7 Å off its site.", "The defect's own relaxation in DD-RSH-CAM gained 0.00 eV at +2, 0.01 eV at +1 and 0.01 eV at 0.", "The following capture's numbers are only for information, and aren't settled, since one of its two states isn't counted as stable. At a charge of 0 the defect can capture a hole from the valence-band top, which frees 1.62 eV. The atoms then move, by 14.0 amu^½ Å in mass-weighted distance, and give 1.03 eV to phonons, so the emission peaks at 0.59 eV. Of that relaxation, 0.07 eV is the correction for the cell's size, mostly for the ions' polarisation beyond it. The motion and its forces are only those within the cell. By the forces that set off that motion, the phonons' mean energy is 22 meV, and so the Huang–Rhys factor is 47. That makes the band 0.35 eV wide at half its height in the cold, and 0.56 eV at 300 K. The two states' parabolas cross 0.09 eV up, which is the classical barrier to capture without light. Any error in DD-RSH-CAM's gap passes into these energies. This capture is at the level (+1/0), 1.62 eV above the valence-band top and 0.92 eV below the conduction-band bottom. That isn't among the levels above, since the state at a charge of +1 misses being stable by 0.11 eV where it comes nearest. In that state, with one unpaired electron, it has 2 Al at 2.46 Å and 1 In at 2.84 Å, where P had 3 Al at 2.38 Å and 1 In at 2.52 Å (of which 1 Al is now 3.51 Å away), and lies 0.3 Å off the site, and one Al atom has moved 0.9 Å away from the defect's site."]}, "run_times": ["HSE06 single point, with a search for lower states, in our DFT code, 2 runs (48 atoms): 119 to 192 s each on 8 vCPUs (Intel Xeon).", "HSE06 relaxation, with a search for lower states, in our DFT code, 6 runs (48 atoms): 117 to 416 s each on 8 vCPUs (AMD EPYC, Intel Xeon).", "HSE06 band edges of the host in our DFT code, 2 runs (8 atoms): 9 to 11 s each on 16 vCPUs (AMD EPYC).", "HSE06 relaxation of the host's own cell in our DFT code (8 atoms): 13 s on 8 vCPUs (AMD EPYC).", "DD-RSH-CAM single point, with a search for lower states, in our DFT code, 2 runs (48 atoms): 401 to 444 s each on 8 vCPUs (Intel Xeon).", "DD-RSH-CAM relaxation, with a search for lower states, in our DFT code, 6 runs (48 atoms): 149 to 881 s each on 8 vCPUs (AMD EPYC, Intel Xeon).", "DD-RSH-CAM band edges of the host in our DFT code, 2 runs (8 atoms): 11 to 13 s each on 16 vCPUs (AMD EPYC).", "DD-RSH-CAM relaxation of the host's own cell in our DFT code (8 atoms): 36 s on 8 vCPUs (Intel Xeon).", "HSE06 single point of a reference in our DFT code, 2 runs (2 to 4 atoms): 5 to 16 s each on 8 vCPUs (AMD EPYC).", "r²SCAN single point, with a search for lower states, in our DFT code, 3 runs (48 atoms): 22 to 72 s each on 8 vCPUs (AMD EPYC, Intel Xeon).", "r²SCAN single point of a reference in our DFT code, 2 runs (2 to 4 atoms): 3 to 4 s each on 8 vCPUs (AMD EPYC).", "G₀W₀ of the host in our DFT code (8 atoms): 8 s on 16 vCPUs (Intel Xeon).", "G₀W₀ of a doped supercell in our DFT code, 2 runs (48 atoms): 27 to 35 s each on 16 vCPUs (AMD EPYC, Intel Xeon)."]}